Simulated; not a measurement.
{"formula": "Y3Au4In2", "space_group": "Amm2", "property": "electric field gradients and quadrupole couplings", "method": {"name": "r²SCAN", "program": "dft", "known_error": "These runs use's own PAW data, which differ from the ground state's."}, "notes": ["The gradients are for atoms at rest. Vzz is the tensor's principal value of largest size. A coupling is the size of eQVzz/h, for the isotope's tabulated quadrupole moment Q (Stone, IAEA, INDC(NDS)-0833, 2021). A site's number counts its element's sites in the structure's order.", "Spin–orbit coupling is left out, which can move the gradients at and beside Au and In. In our tests it moved some heavy elements' by next to nothing, and Bi's in Bi₂Se₃ by over half."], "caution": "Some of these results are doubtful; see the notes after them.", "values": {"sites": {"Y1": {"Vzz_1e21_V_per_m2": 1.07, "asymmetry": 0.26}, "Y2": {"Vzz_1e21_V_per_m2": -2.04, "asymmetry": 0.97}, "Au1": {"Vzz_1e21_V_per_m2": 11.7, "asymmetry": 0.25, "Vzz_axis": "along a", "isotope": "197Au", "quadrupole_coupling_size_MHz": 154, "highest_NQR_line_MHz": 78.0}, "Au2": {"Vzz_1e21_V_per_m2": -15.0, "asymmetry": 0.61, "Vzz_axis": "along b", "isotope": "197Au", "quadrupole_coupling_size_MHz": 199, "highest_NQR_line_MHz": 105}, "Au3": {"Vzz_1e21_V_per_m2": 27.2, "asymmetry": 0.11, "Vzz_axis": "along a", "isotope": "197Au", "quadrupole_coupling_size_MHz": 360, "highest_NQR_line_MHz": 180}, "In": {"Vzz_1e21_V_per_m2": -7.59, "asymmetry": 0.3, "isotope": "115In", "quadrupole_coupling_size_MHz": 142, "highest_NQR_line_MHz": 23.4}}}, "structure": {"cell": {"a": 3.809, "b": 13.352, "c": 7.901}, "sites": [["Y", "2a", 0, 0, 0], ["Y", "4d", 0, 0.187, 0.3697], ["Au", "2a", 0, 0, 0.5849], ["Au", "2b", 0.5, 0, 0.2972], ["Au", "4e", 0.5, 0.1738, 0.0695], ["In", "4e", 0.5, 0.1312, 0.7159]], "relaxed_in": "r²SCAN", "starting_structure": "a calculated one, made by putting other elements into a structure from the Materials Project or the Crystallography Open Database and relaxing it with the learned potential PET-OMat"}, "ground_state": {"method": "r²SCAN", "program": "dft", "energy_above_hull_meV_per_atom": 17, "magnetic_order": "none"}, "notes_on_the_results": {"notes": ["By Löwdin's projections in the DFT code, Au1's d orbitals hold 9.60 electrons, and dxy + dx²−y² − (dxz + dyz)/2 − dz² is 0.00, with z along the axis of Vzz; Au2's d orbitals hold 9.62 electrons, and dxy + dx²−y² − (dxz + dyz)/2 − dz² is 0.00, with z along the axis of Vzz; Au3's d orbitals hold 9.57 electrons, and dxy + dx²−y² − (dxz + dyz)/2 − dz² is −0.02, with z along the axis of Vzz. These counts move charge from anions to cations, so they compare only between sites with like neighbours, and to about 0.03 electron. A positive imbalance makes Vzz more positive, but uneven p orbitals, which aren't counted, often outweigh it.", "The gradient at Au1, Au2 and Au3 is less sure than the known error says. Those of linear gold(I) were 11 to 38% too small, and those of square-planar gold(III) up to 1.9 mm/s off, most of all where the measured one is near zero.", "At Y1, Y2 and In, a coarser mesh of k-points may change the gradient by up to a quarter, or by 0.04 × 10²¹ V/m² where it is small.", "Where the asymmetry is near 1, Vzz's sign and axis say little."]}, "run_times": {"this_property": ["r²SCAN single point with electric field gradients (9 atoms, 1,848 k-points): 3.0 min on 4 vCPUs (Intel Xeon).", "r²SCAN single point with electric field gradients on a coarser k-mesh as a check (9 atoms, 936 k-points): 2.2 min on 4 vCPUs (Intel Xeon).", "r²SCAN single point (9 atoms, 480 k-points): 65 s on 4 vCPUs (AMD EPYC).", "Together these used 25 vCPU-minutes."]}}